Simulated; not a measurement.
{"formula": "Rb2AgScI6", "space_group": "Fm-3m", "property": "effective masses", "method": {"name": "r²SCAN+rVV10 without spin–orbit coupling or phonons, as the bare bands' conductivity masses, averaged over each edge's carriers at 300 K", "program": "The DFT code and BoltzTraP2 26.3.1", "known_error": "In our tests against HSE06 with spin–orbit coupling, r²SCAN's mean masses were 8% off for the electrons of 12 semiconductors and 13% off for the holes of nine, which were mostly too light."}, "notes": ["The distance to the next band is the least at one k-point, among the states within 0.1 eV of the edge.", "Spin–orbit coupling on its heavy atoms can change the masses markedly.", "Spin–orbit coupling splits a degenerate valence top, and in our tests on nine cubic crystals made the holes' density-of-states mass 1.8 times lighter.", "The remaining notes are on the crystal's structure and ground state.", "r²SCAN+rVV10 puts Cu's and Ag's filled d levels too high, so such a compound's gap is typically 1 to 2 eV too narrow, and can close.", "With spin–orbit coupling a gap in r²SCAN+rVV10 is usually too narrow, so it needn't be nearer the real one than the gap without."], "values": {"electron_mass_mₑ": 2.1, "electron_density_of_states_mass_mₑ": 4.0, "effective_density_of_conduction_states_at_300_K_per_cm3": 2e+20, "conduction_bottom_at": "X", "distance_to_the_next_conduction_band_eV": 0.0, "hole_mass_mₑ": 0.72, "hole_density_of_states_mass_mₑ": 5.6, "effective_density_of_valence_states_at_300_K_per_cm3": 3.3e+20, "valence_top_at": "L", "distance_to_the_next_valence_band_eV": 0.0}, "structure": {"cell": {"a": 11.677}, "sites": [["Rb", "8c", 0.25, 0.25, 0.25], ["Ag", "4a", 0, 0, 0], ["Sc", "4b", 0.5, 0.5, 0.5], ["I", "24e", 0.2542, 0, 0]], "relaxed_in": "r²SCAN+rVV10", "starting_structure": "a calculated one from the Open Quantum Materials Database"}, "ground_state": {"method": "r²SCAN+rVV10", "program": "dft", "energy_above_hull_meV_per_atom": 41, "magnetic_order": "none"}, "notes_on_the_results": {"notes": ["Two bands meet at the valence top, to within 5 meV."]}, "run_times": {"this_property": ["r²SCAN+rVV10 single point with band energies (10 atoms, 3×3×3 k-mesh, bands at 10 k-points): 14 s on 4 vCPUs (Intel Xeon).", "r²SCAN+rVV10 single point with band energies, 5 runs (10 atoms, 3×3×3 k-mesh): from 14 s (bands at 209 k-points) to 49 s (bands at 320 k-points) on 16 vCPUs (Intel Xeon), summing to 2.3 min.", "BoltzTraP2, band interpolation and Boltzmann transport (10 atoms, 10 bands, 511 irreducible k-points): 10 s on 4 vCPUs (AMD EPYC).", "Together these used 38 vCPU-minutes."]}}